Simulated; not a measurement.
{"formula": "RbLuBeSe3", "space_group": "Cmcm", "property": "relaxed structure and formation energy", "method": {"name": "r²SCAN+rVV10", "program": "dft"}, "notes": ["A learned potential took the relaxation's first steps, and DFT finished it. No distortion of lower symmetry was looked for, except any that an order of spins or orbitals brings, so the crystal may be unstable against one.", "The hull is built from a list of measured and predicted phases of these elements, in the same method. Most of those were relaxed by a learned potential and then loosely by DFT, which in a few left the potential's cell as it was.", "A label such as Se1 counts that element's sites, in the structure's order.", "The formation energy is relative to bcc Rb, hcp Lu (ferromagnetic in r²SCAN+rVV10, unlike the real metal; the moments lower that metal by about 25 meV per Lu atom), hcp Be and trigonal Se.", "Our list of phases has no other structure of this formula, so none was compared.", "The gap in r²SCAN+rVV10 is typically 20 to 30% too narrow, by our tests."], "structure": {"cell": {"a": 3.946, "b": 15.013, "c": 10.56}, "sites": [["Rb", "4c", 0, 0.2608, 0.25], ["Lu", "4a", 0, 0, 0], ["Be", "4c", 0, 0.541, 0.25], ["Se", "4c", 0, 0.9474, 0.25], ["Se", "8f", 0, 0.3799, 0.5718]], "relaxed_in": "r²SCAN+rVV10", "before_relaxation": {"source": "a calculated one from the Open Quantum Materials Database", "space_group": "Cmcm", "cell": {"a": 3.972, "b": 15.484, "c": 10.678}, "sites": [["Rb", "4c", 0, 0.2573, 0.25], ["Lu", "4a", 0, 0, 0], ["Be", "4c", 0, 0.5367, 0.25], ["Se", "4c", 0, 0.9463, 0.25], ["Se", "8f", 0, 0.3844, 0.5747]]}}, "values": {"formation_energy_eV_per_atom": -1.609, "energy_above_hull_meV_per_atom": 19, "cohesive_energy_eV_per_atom": 4.51, "band_gap_eV": 2.47, "gap_is_direct": false, "least_direct_gap_eV": 2.58, "density_g_per_cm3": 5.38, "volume_Å3_per_atom": 26.07, "magnetic_order": "none", "dimensions_of_bonding": 3, "is_polar": false, "nearest_neighbours_Å": {"Be–Se": 2.23, "Lu–Se": 2.76, "Rb–Se": 3.43}, "neighbours": {"Rb": "8 Se (2 at 3.43, 4 at 3.45 and 2 at 3.84 Å) and 2 Be at 3.84 Å", "Lu": "6 Se (2 at 2.76 and 4 at 2.78 Å) [LuSe₆ octahedron, angles 86 to 94°]", "Be": "4 Se (2 at 2.23 and 2 at 2.42 Å) [BeSe₄ tetrahedron, angles 108 to 115°]", "Se1": "2 Be at 2.42 Å (109° apart), 2 Lu at 2.76 Å and 2 Rb at 3.43 Å", "Se2": "1 Be at 2.23 Å, 2 Lu at 2.78 Å and 3 Rb (2 at 3.45 and 1 at 3.84 Å)"}, "shortest_distances_of_other_pairs_Å": {"Lu–Be": 3.35, "Rb–Rb": 3.95, "Lu–Lu": 3.95, "Be–Be": 3.95}, "lowest_mixture_of_other_formulas": [{"formula": "RbLuSe2", "space_group": "R-3m", "share_of_atoms": 0.667, "formation_energy_eV_per_atom": -1.97, "structure_is_from": "the Materials Project"}, {"formula": "BeSe", "space_group": "F-43m", "share_of_atoms": 0.333, "formation_energy_eV_per_atom": -0.943, "structure_is_from": "the Materials Project"}], "energy_above_that_mixture_meV_per_atom": 19}, "notes_on_the_results": {"notes": ["Through its 6 Se, Lu shares edges with 2 Lu and 4 Be, and corners with 2 Lu (Lu–Se–Lu 147°). Through its 4 Se, Be shares edges with 4 Lu, and corners with 2 Be (Be–Se–Be 109°). That count leaves out Rb.", "No moments survive from a start with parallel spins.", "The band gap is indirect, from Γ to the zone-boundary point k = (0, 1, 0). The least direct gap lies at the zone-boundary point k = (0, 1, 0). Here k is in the reciprocal axes of the conventional cell."], "on_the_method": {"known_error": "On compounds with a large volume per atom in our tests, it missed measured formation enthalpies by 0.06 eV per atom and volumes by 1.7% on average. Its competing phases and elements may have used any of our builds. Put on one zero, their energies agreed within 0.13 meV per atom in nine of ten, but about one magnetic run in fifty ended in another state."}}, "run_times": {"relaxation_and_ground_state": ["The learned potential PET-MAD, first guess at the structure, which DFT may not use (12 atoms): 9 s on 4 vCPUs (AMD EPYC).", "r²SCAN+rVV10 single point, 2 runs (12 atoms): 20 s (48 k-points, spin-polarised) and 32 s (144 k-points) on 4 vCPUs (Intel Xeon).", "r²SCAN+rVV10 relaxation (12 atoms, 48 k-points, 6 steps): 8 s on 16 vCPUs (Intel Xeon).", "r²SCAN+rVV10 single point with band energies (12 atoms, 48 k-points, bands at 66 k-points): 10 s on 16 vCPUs (Intel Xeon).", "r²SCAN+rVV10 single point with band energies (12 atoms, 48 k-points, bands at 16 k-points): 19 s on 4 vCPUs (Intel Xeon).", "Together these used 10 vCPU-minutes."]}}